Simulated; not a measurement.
{"formula": "Y2Hf2O7", "space_group": "Fd-3m", "property": "surface energy and band edges", "of": {"face": "(2 1 1)", "termination": "half a plane of YHf, with 2 O at 0.16 Å beneath it as cut"}, "method": {"name": "r²SCAN on a slab", "program": "dft"}, "notes": ["The cut leaves half of one plane on each side, and a face that ends in a whole plane can have very different values.", "The cut breaks 14.9 Y–O (2.26 to 2.51 Å) and 9.0 Hf–O (2.07 Å) bonds per nm², for the two new faces together.", "The slab is bare and stoichiometric. A learned potential (PET-OMat) chose its cut and starting positions, from which r²SCAN relaxed it, with its middle held.", "The values leave out spin–orbit coupling.", "The remaining notes are on the crystal's structure and ground state.", "The gap in r²SCAN is typically 20 to 30% too narrow, by our tests."], "caution": "Some of these results are doubtful; see the notes after them.", "structure": {"origin_choice": 2, "cell": {"a": 10.457}, "sites": [["Y", "16c", 0, 0, 0], ["Hf", "16d", 0.5, 0.5, 0.5], ["O", "8a", 0.125, 0.125, 0.125], ["O", "48f", 0.4117, 0.125, 0.125]], "relaxed_in": "r²SCAN", "starting_structure": "a calculated one from the Materials Project", "slab": {"atoms": 176, "thickness_A": 17.1, "surface_cell": {"a": 7.39, "b": 18.11, "gamma": 90.0}}}, "values": {"surface_energy_J_per_m2": null, "ionisation_energy_eV": null, "electron_affinity_eV": null}, "ground_state": {"method": "r²SCAN", "program": "dft", "energy_above_hull_meV_per_atom": 34, "magnetic_order": "none"}, "notes_on_the_results": {"notes": ["More than 3.5 Å below the face, neighbouring atoms move 1.9 Å against each other as the slab relaxes, so it may no longer be a piece of this crystal. So its figures are unreliable, and none is given as a value."], "on_the_method": {"known_error": "None applies, since it gives no value."}}, "run_times": {"this_property": ["The learned potential PET-OMat, first guess at the structure, which DFT may not use (22 atoms): 13 s on 4 vCPUs (AMD EPYC).", "The learned potential PET-OMat, screening and relaxations of candidate slabs, 6 runs: from 1.8 min (at most 128 atoms, 1 face) to 8.0 min (at most 128 atoms, 7 faces) on 16 vCPUs (AMD EPYC), summing to 24 min.", "r²SCAN relaxation in a fixed cell (66 atoms, 6 k-points, cell with vacuum, 8 steps): 5.4 min on 4 vCPUs (Intel Xeon 6975P-C).", "r²SCAN relaxation in a fixed cell (110 atoms, 6 k-points, cell with vacuum, 9 steps): 9 s on one H100 GPU.", "r²SCAN single point, 5 runs: from 18 s (22 atoms, 42 k-points) to 2.4 min (110 atoms, 6 k-points, cell with vacuum) on 4 vCPUs, summing to 5.5 min.", "r²SCAN single point, 5 runs: from 69 s (22 atoms, 896 k-points) to 15 min (132 atoms, 40 k-points, cell with vacuum) on 16 vCPUs (AMD EPYC), summing to 25 min.", "r²SCAN single point (176 atoms, 32 k-points, cell with vacuum): 27 s on one H100 GPU.", "r²SCAN single point with band energies, 3 runs (6 k-points, cell with vacuum): from 2.8 min (110 atoms, bands at 14 k-points) to 11 min (176 atoms, bands at 10 k-points) on 16 vCPUs (Intel Xeon), summing to 24 min.", "r²SCAN single point with band energies (22 atoms, 16 k-points, bands at 1 k-point): 11 s on 4 vCPUs (Intel Xeon).", "HSE06 single point (22 atoms, 16 k-points): 31 s on 16 vCPUs (Intel Xeon).", "r²SCAN single point, 4 runs: from 18 s (22 atoms, 36 k-points) to 73 s (66 atoms, 4 k-points, cell with vacuum) on 4 vCPUs (Intel Xeon), summing to 2.9 min.", "r²SCAN single point, 15 runs: from 16 s (66 atoms, 9 k-points, cell with vacuum) to 15 min (176 atoms, 24 k-points, cell with vacuum) on 16 vCPUs, summing to 50 min.", "r²SCAN single point (176 atoms, 30 k-points, cell with vacuum): 12 min on 32 vCPUs (Intel Xeon).", "HSE06 single point, 2 runs (cell with vacuum): 1.7 min (110 atoms, 2 k-points) and 2.6 min (66 atoms, 4 k-points) on 16 vCPUs.", "r²SCAN relaxation in a fixed cell, 4 runs (3 k-points, cell with vacuum): from 1.9 min (110 atoms, 6 steps) to 3.8 min (176 atoms, 7 steps) on 16 vCPUs, summing to 11 min.", "r²SCAN single point with band energies (22 atoms, 3×3×3 k-mesh, bands at 1 k-point): 7 s on 4 vCPUs (Intel Xeon 6975P-C).", "Together these used 45 vCPU-hours and 35 s of an H100.", "These runs were for 8 cuts of its faces together."]}}